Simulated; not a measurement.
{"series": "Core levels after adsorption of BuNH2 on hydroxylated amorphous oxides", "what_changes": "the oxide", "about": "These values are gathered from the members' own records, and the series may have further members that aren't given here. A pair of members is compared in the methods that have both. The methods disagree on it if two put it in opposite orders, each by more than any stated margin, and it's otherwise too close to tell if one is within that margin. Signs are counted likewise. A percentage is null where the mean size is within the margin. Agreement between methods doesn't show that they're right.", "quantities": [{"quantity": "N 1s binding energy from the clean face's vacuum level, in eV", "methods_and_checks": ["Plane-wave PAW DFT in VASP 6.6.1, as the difference of total energies with and without a core hole, corrected on a surface for the hole's periodic images. Each functional takes the same structure, which r²SCAN+rVV10 in our DFT code relaxed, mostly from a learned potential's proposal. Each element's binding energies are tied to one measured line, so the functionals' agreement on their size shows little, and it's their changes between members that test them. The runs have a frozen core, and on our test molecules r²SCAN's 2p shifts of Al, Si, P and S were on average 6 to 7% larger than all-electron PySCF's, by up to 0.6 eV, and some metals' were off by as large a share or more. A small shift whose initial- and final-state parts nearly cancel can be off by a larger one. A member with unlike atoms of an element gives the sort that its note names. Unless the quantity names an element, that atom can be of another element from one member to the next, as the one that binds comes first. Outside metals each face has its own zero, its vacuum level, so a change of binding energy between faces includes that of their potentials, and spectra wouldn't show it as it stands. Members can differ in their site and coverage, and their own records have the known errors."], "members": [{"member": "amorphous Al₂O₃ with 7.2 OH per nm²", "note": "1s of N in BuNH2, bonded to 2 H and C, and to Al of the surface", "r²SCAN": 406.02, "HSE06": 406.09, "PBEsol": 405.97}, {"member": "amorphous SiO₂ with 4.1 OH per nm²", "note": "1s of N in BuNH2 (which has no bond to the surface), bonded to 2 H and C; its sort is unchecked against measurements", "r²SCAN": 405.15, "HSE06": 405.16, "PBEsol": 405.14}, {"member": "amorphous HfO₂ with 6.7 OH per nm²", "note": "1s of N in BuNH2, bonded to 2 H and C, and to Hf of the surface; its sort is unchecked against measurements", "r²SCAN": 404.51, "HSE06": 404.57, "PBEsol": 404.46}], "agreement": {"margin": 0.1, "all methods": {"on_each_member's_sign": {"agree": 3, "disagree": 0}, "on_each_pair's_order": {"agree": 3, "disagree": 0}}, "HSE06 against r²SCAN": {"on_each_member's_sign": {"agree": 3, "disagree": 0}, "on_each_pair's_order": {"agree": 3, "disagree": 0}, "mean_difference": 0.0467, "mean_absolute_difference_as_percent_of_the_mean_size": 0.0, "mean_absolute_difference_in_changes_between_members_as_percent_of_their_mean_size": 4.0}, "PBEsol against r²SCAN": {"on_each_member's_sign": {"agree": 3, "disagree": 0}, "on_each_pair's_order": {"agree": 3, "disagree": 0}, "mean_difference": -0.0367, "mean_absolute_difference_as_percent_of_the_mean_size": 0.0, "mean_absolute_difference_in_changes_between_members_as_percent_of_their_mean_size": 2.6}}}, {"quantity": "shift from free BuNH2's N bonded to 2 H and C, in eV", "methods_and_checks": ["Plane-wave PAW DFT in VASP 6.6.1, as the difference of total energies with and without a core hole, corrected on a surface for the hole's periodic images. Each functional takes the same structure, which r²SCAN+rVV10 in our DFT code relaxed, mostly from a learned potential's proposal. Each element's binding energies are tied to one measured line, so the functionals' agreement on their size shows little, and it's their changes between members that test them. The runs have a frozen core, and on our test molecules r²SCAN's 2p shifts of Al, Si, P and S were on average 6 to 7% larger than all-electron PySCF's, by up to 0.6 eV, and some metals' were off by as large a share or more. A small shift whose initial- and final-state parts nearly cancel can be off by a larger one. A member with unlike atoms of an element gives the sort that its note names. Unless the quantity names an element, that atom can be of another element from one member to the next, as the one that binds comes first. Outside metals each face has its own zero, its vacuum level, so a change of binding energy between faces includes that of their potentials, and spectra wouldn't show it as it stands. Members can differ in their site and coverage, and their own records have the known errors."], "members": [{"member": "amorphous Al₂O₃ with 7.2 OH per nm²", "note": "1s of N in BuNH2, bonded to 2 H and C, and to Al of the surface; counted from free BuNH2's N bonded to 2 H and C", "r²SCAN": 1.26, "HSE06": 1.3, "PBEsol": 1.18}, {"member": "amorphous SiO₂ with 4.1 OH per nm²", "note": "1s of N in BuNH2 (which has no bond to the surface), bonded to 2 H and C; counted from free BuNH2's N bonded to 2 H and C; its sort is unchecked against measurements", "r²SCAN": 0.4, "HSE06": 0.37, "PBEsol": 0.34}, {"member": "amorphous HfO₂ with 6.7 OH per nm²", "note": "1s of N in BuNH2, bonded to 2 H and C, and to Hf of the surface; counted from free BuNH2's N bonded to 2 H and C; its sort is unchecked against measurements", "r²SCAN": -0.24, "HSE06": -0.22, "PBEsol": -0.34}], "agreement": {"margin": 0.1, "all methods": {"on_each_member's_sign": {"agree": 3, "disagree": 0}, "on_each_pair's_order": {"agree": 3, "disagree": 0}}, "HSE06 against r²SCAN": {"on_each_member's_sign": {"agree": 3, "disagree": 0}, "on_each_pair's_order": {"agree": 3, "disagree": 0}, "mean_difference": 0.01, "mean_absolute_difference_as_percent_of_the_mean_size": 4.7, "mean_absolute_difference_in_changes_between_members_as_percent_of_their_mean_size": 4.7}, "PBEsol against r²SCAN": {"on_each_member's_sign": {"agree": 3, "disagree": 0}, "on_each_pair's_order": {"agree": 3, "disagree": 0}, "mean_difference": -0.08, "mean_absolute_difference_as_percent_of_the_mean_size": 12.6, "mean_absolute_difference_in_changes_between_members_as_percent_of_their_mean_size": 2.7}}}, {"quantity": "C 1s binding energy from the clean face's vacuum level, in eV", "methods_and_checks": ["Plane-wave PAW DFT in VASP 6.6.1, as the difference of total energies with and without a core hole, corrected on a surface for the hole's periodic images. Each functional takes the same structure, which r²SCAN+rVV10 in our DFT code relaxed, mostly from a learned potential's proposal. Each element's binding energies are tied to one measured line, so the functionals' agreement on their size shows little, and it's their changes between members that test them. The runs have a frozen core, and on our test molecules r²SCAN's 2p shifts of Al, Si, P and S were on average 6 to 7% larger than all-electron PySCF's, by up to 0.6 eV, and some metals' were off by as large a share or more. A small shift whose initial- and final-state parts nearly cancel can be off by a larger one. A member with unlike atoms of an element gives the sort that its note names. Unless the quantity names an element, that atom can be of another element from one member to the next, as the one that binds comes first. Outside metals each face has its own zero, its vacuum level, so a change of binding energy between faces includes that of their potentials, and spectra wouldn't show it as it stands. Members can differ in their site and coverage, and their own records have the known errors."], "members": [{"member": "amorphous Al₂O₃ with 7.2 OH per nm²", "note": "1s of C in BuNH2, bonded to 2 H, N and C", "r²SCAN": 291.71, "HSE06": 291.77, "PBEsol": 291.65}, {"member": "amorphous SiO₂ with 4.1 OH per nm²", "note": "1s of C in BuNH2 (which has no bond to the surface), bonded to 2 H, N and C; its sort is unchecked against measurements", "r²SCAN": 291.36, "HSE06": 291.4, "PBEsol": 291.34}, {"member": "amorphous HfO₂ with 6.7 OH per nm²", "note": "1s of C in BuNH2, bonded to 2 H, N and C; its sort is unchecked against measurements", "r²SCAN": 290.66, "HSE06": 290.72, "PBEsol": 290.58}], "agreement": {"margin": 0.1, "all methods": {"on_each_member's_sign": {"agree": 3, "disagree": 0}, "on_each_pair's_order": {"agree": 3, "disagree": 0}}, "HSE06 against r²SCAN": {"on_each_member's_sign": {"agree": 3, "disagree": 0}, "on_each_pair's_order": {"agree": 3, "disagree": 0}, "mean_difference": 0.0533, "mean_absolute_difference_as_percent_of_the_mean_size": 0.0, "mean_absolute_difference_in_changes_between_members_as_percent_of_their_mean_size": 1.9}, "PBEsol against r²SCAN": {"on_each_member's_sign": {"agree": 3, "disagree": 0}, "on_each_pair's_order": {"agree": 3, "disagree": 0}, "mean_difference": -0.0533, "mean_absolute_difference_as_percent_of_the_mean_size": 0.0, "mean_absolute_difference_in_changes_between_members_as_percent_of_their_mean_size": 5.7}}}, {"quantity": "shift from free BuNH2's C bonded to 2 H, N and C, in eV", "methods_and_checks": ["Plane-wave PAW DFT in VASP 6.6.1, as the difference of total energies with and without a core hole, corrected on a surface for the hole's periodic images. Each functional takes the same structure, which r²SCAN+rVV10 in our DFT code relaxed, mostly from a learned potential's proposal. Each element's binding energies are tied to one measured line, so the functionals' agreement on their size shows little, and it's their changes between members that test them. The runs have a frozen core, and on our test molecules r²SCAN's 2p shifts of Al, Si, P and S were on average 6 to 7% larger than all-electron PySCF's, by up to 0.6 eV, and some metals' were off by as large a share or more. A small shift whose initial- and final-state parts nearly cancel can be off by a larger one. A member with unlike atoms of an element gives the sort that its note names. Unless the quantity names an element, that atom can be of another element from one member to the next, as the one that binds comes first. Outside metals each face has its own zero, its vacuum level, so a change of binding energy between faces includes that of their potentials, and spectra wouldn't show it as it stands. Members can differ in their site and coverage, and their own records have the known errors."], "members": [{"member": "amorphous Al₂O₃ with 7.2 OH per nm²", "note": "1s of C in BuNH2, bonded to 2 H, N and C; counted from free BuNH2's C bonded to 2 H, N and C", "r²SCAN": 0.44, "HSE06": 0.48, "PBEsol": 0.34}, {"member": "amorphous SiO₂ with 4.1 OH per nm²", "note": "1s of C in BuNH2 (which has no bond to the surface), bonded to 2 H, N and C; counted from free BuNH2's C bonded to 2 H, N and C; its sort is unchecked against measurements", "r²SCAN": 0.1, "HSE06": 0.11, "PBEsol": 0.04}, {"member": "amorphous HfO₂ with 6.7 OH per nm²", "note": "1s of C in BuNH2, bonded to 2 H, N and C; counted from free BuNH2's C bonded to 2 H, N and C; its sort is unchecked against measurements", "r²SCAN": -0.61, "HSE06": -0.57, "PBEsol": -0.72}], "agreement": {"margin": 0.1, "all methods": {"on_each_member's_sign": {"agree": 2, "disagree": 0, "too_close_to_tell": 1}, "on_each_pair's_order": {"agree": 3, "disagree": 0}}, "HSE06 against r²SCAN": {"on_each_member's_sign": {"agree": 2, "disagree": 0, "too_close_to_tell": 1}, "on_each_pair's_order": {"agree": 3, "disagree": 0}, "mean_difference": 0.03, "mean_absolute_difference_as_percent_of_the_mean_size": 7.8, "mean_absolute_difference_in_changes_between_members_as_percent_of_their_mean_size": 2.9}, "PBEsol against r²SCAN": {"on_each_member's_sign": {"agree": 2, "disagree": 0, "too_close_to_tell": 1}, "on_each_pair's_order": {"agree": 3, "disagree": 0}, "mean_difference": -0.09, "mean_absolute_difference_as_percent_of_the_mean_size": 23.5, "mean_absolute_difference_in_changes_between_members_as_percent_of_their_mean_size": 4.8}}}, {"quantity": "shift from free BuNH2's C bonded to 2 H and 2 C, in eV", "methods_and_checks": ["Plane-wave PAW DFT in VASP 6.6.1, as the difference of total energies with and without a core hole, corrected on a surface for the hole's periodic images. Each functional takes the same structure, which r²SCAN+rVV10 in our DFT code relaxed, mostly from a learned potential's proposal. Each element's binding energies are tied to one measured line, so the functionals' agreement on their size shows little, and it's their changes between members that test them. The runs have a frozen core, and on our test molecules r²SCAN's 2p shifts of Al, Si, P and S were on average 6 to 7% larger than all-electron PySCF's, by up to 0.6 eV, and some metals' were off by as large a share or more. A small shift whose initial- and final-state parts nearly cancel can be off by a larger one. A member with unlike atoms of an element gives the sort that its note names. Unless the quantity names an element, that atom can be of another element from one member to the next, as the one that binds comes first. Outside metals each face has its own zero, its vacuum level, so a change of binding energy between faces includes that of their potentials, and spectra wouldn't show it as it stands. Members can differ in their site and coverage, and their own records have the known errors."], "members": [{"member": "amorphous Al₂O₃ with 7.2 OH per nm²", "note": "1s of C in BuNH2, bonded to 2 H and 2 C; counted from free BuNH2's C bonded to 2 H and 2 C (the one at 290.58 eV in r²SCAN, 1.52 and 1.52 Å from its heavy neighbours). Of its like atoms that share a line, only the one with the hole gives the shift. They differ in the gas, so a step to another member can include a change of atom.", "r²SCAN": -0.21, "HSE06": -0.2, "PBEsol": -0.29}, {"member": "amorphous SiO₂ with 4.1 OH per nm²", "note": "1s of C in BuNH2 (which has no bond to the surface), bonded to 2 H and 2 C; counted from free BuNH2's C bonded to 2 H and 2 C (the one at 290.58 eV in r²SCAN, 1.52 and 1.52 Å from its heavy neighbours); its sort is unchecked against measurements. Of its like atoms that share a line, only the one with the hole gives the shift. They differ in the gas, so a step to another member can include a change of atom.", "r²SCAN": -0.71, "HSE06": -0.71, "PBEsol": -0.77}, {"member": "amorphous HfO₂ with 6.7 OH per nm²", "note": "1s of C in BuNH2, bonded to 2 H and 2 C; counted from free BuNH2's C bonded to 2 H and 2 C (the one at 290.38 eV in r²SCAN, 1.52 and 1.53 Å from its heavy neighbours); its sort is unchecked against measurements. Of its like atoms that share a line, only the one with the hole gives the shift. They differ in the gas, so a step to another member can include a change of atom.", "r²SCAN": -0.75, "HSE06": -0.74, "PBEsol": -0.83}], "agreement": {"margin": 0.1, "all methods": {"on_each_member's_sign": {"agree": 3, "disagree": 0}, "on_each_pair's_order": {"agree": 2, "disagree": 0, "too_close_to_tell": 1}}, "HSE06 against r²SCAN": {"on_each_member's_sign": {"agree": 3, "disagree": 0}, "on_each_pair's_order": {"agree": 2, "disagree": 0, "too_close_to_tell": 1}, "mean_difference": 0.00667, "mean_absolute_difference_as_percent_of_the_mean_size": 1.2, "mean_absolute_difference_in_changes_between_members_as_percent_of_their_mean_size": 1.9}, "PBEsol against r²SCAN": {"on_each_member's_sign": {"agree": 3, "disagree": 0}, "on_each_pair's_order": {"agree": 2, "disagree": 0, "too_close_to_tell": 1}, "mean_difference": -0.0733, "mean_absolute_difference_as_percent_of_the_mean_size": 13.2, "mean_absolute_difference_in_changes_between_members_as_percent_of_their_mean_size": 3.7}}}, {"quantity": "shift from free BuNH2's C bonded to 3 H and C, in eV", "methods_and_checks": ["Plane-wave PAW DFT in VASP 6.6.1, as the difference of total energies with and without a core hole, corrected on a surface for the hole's periodic images. Each functional takes the same structure, which r²SCAN+rVV10 in our DFT code relaxed, mostly from a learned potential's proposal. Each element's binding energies are tied to one measured line, so the functionals' agreement on their size shows little, and it's their changes between members that test them. The runs have a frozen core, and on our test molecules r²SCAN's 2p shifts of Al, Si, P and S were on average 6 to 7% larger than all-electron PySCF's, by up to 0.6 eV, and some metals' were off by as large a share or more. A small shift whose initial- and final-state parts nearly cancel can be off by a larger one. A member with unlike atoms of an element gives the sort that its note names. Unless the quantity names an element, that atom can be of another element from one member to the next, as the one that binds comes first. Outside metals each face has its own zero, its vacuum level, so a change of binding energy between faces includes that of their potentials, and spectra wouldn't show it as it stands. Members can differ in their site and coverage, and their own records have the known errors."], "members": [{"member": "amorphous Al₂O₃ with 7.2 OH per nm²", "note": "1s of C in BuNH2, bonded to 3 H and C; counted from free BuNH2's C bonded to 3 H and C", "r²SCAN": -0.39, "HSE06": -0.37, "PBEsol": -0.47}, {"member": "amorphous SiO₂ with 4.1 OH per nm²", "note": "1s of C in BuNH2 (which has no bond to the surface), bonded to 3 H and C; counted from free BuNH2's C bonded to 3 H and C; its sort is unchecked against measurements", "r²SCAN": -1.07, "HSE06": -1.09, "PBEsol": -1.14}, {"member": "amorphous HfO₂ with 6.7 OH per nm²", "note": "1s of C in BuNH2, bonded to 3 H and C; counted from free BuNH2's C bonded to 3 H and C; its sort is unchecked against measurements", "r²SCAN": -0.71, "HSE06": -0.69, "PBEsol": -0.77}], "agreement": {"margin": 0.1, "all methods": {"on_each_member's_sign": {"agree": 3, "disagree": 0}, "on_each_pair's_order": {"agree": 3, "disagree": 0}}, "HSE06 against r²SCAN": {"on_each_member's_sign": {"agree": 3, "disagree": 0}, "on_each_pair's_order": {"agree": 3, "disagree": 0}, "mean_difference": 0.00667, "mean_absolute_difference_as_percent_of_the_mean_size": 2.8, "mean_absolute_difference_in_changes_between_members_as_percent_of_their_mean_size": 5.9}, "PBEsol against r²SCAN": {"on_each_member's_sign": {"agree": 3, "disagree": 0}, "on_each_pair's_order": {"agree": 3, "disagree": 0}, "mean_difference": -0.07, "mean_absolute_difference_as_percent_of_the_mean_size": 9.7, "mean_absolute_difference_in_changes_between_members_as_percent_of_their_mean_size": 2.9}}}, {"quantity": "shift from the substrate's own line, of a surface atom that the species has changed, in eV", "methods_and_checks": ["Plane-wave PAW DFT in VASP 6.6.1, as the difference of total energies with and without a core hole, corrected on a surface for the hole's periodic images. Each functional takes the same structure, which r²SCAN+rVV10 in our DFT code relaxed, mostly from a learned potential's proposal. Each element's binding energies are tied to one measured line, so the functionals' agreement on their size shows little, and it's their changes between members that test them. The runs have a frozen core, and on our test molecules r²SCAN's 2p shifts of Al, Si, P and S were on average 6 to 7% larger than all-electron PySCF's, by up to 0.6 eV, and some metals' were off by as large a share or more. A small shift whose initial- and final-state parts nearly cancel can be off by a larger one. A member with unlike atoms of an element gives the sort that its note names. Unless the quantity names an element, that atom can be of another element from one member to the next, as the one that binds comes first. Outside metals each face has its own zero, its vacuum level, so a change of binding energy between faces includes that of their potentials, and spectra wouldn't show it as it stands. Members can differ in their site and coverage, and their own records have the known errors."], "members": [{"member": "amorphous Al₂O₃ with 7.2 OH per nm²", "note": "2p3/2 of surface Al bonded to 5 O, and to N of the species", "r²SCAN": 0.58, "HSE06": 0.59, "PBEsol": 0.55}, {"member": "amorphous HfO₂ with 6.7 OH per nm²", "note": "4f7/2 of surface Hf bonded to 6 O, and to N of the species; its sort is unchecked against measurements", "r²SCAN": 0.21, "HSE06": 0.22, "PBEsol": 0.18}], "agreement": {"margin": 0.1, "all methods": {"on_each_member's_sign": {"agree": 2, "disagree": 0}, "on_each_pair's_order": {"agree": 1, "disagree": 0}}, "HSE06 against r²SCAN": {"on_each_member's_sign": {"agree": 2, "disagree": 0}, "on_each_pair's_order": {"agree": 1, "disagree": 0}, "mean_difference": 0.01, "mean_absolute_difference_as_percent_of_the_mean_size": 2.5, "mean_absolute_difference_in_changes_between_members_as_percent_of_their_mean_size": 0.0}, "PBEsol against r²SCAN": {"on_each_member's_sign": {"agree": 2, "disagree": 0}, "on_each_pair's_order": {"agree": 1, "disagree": 0}, "mean_difference": -0.03, "mean_absolute_difference_as_percent_of_the_mean_size": 7.6, "mean_absolute_difference_in_changes_between_members_as_percent_of_their_mean_size": 0.0}}}]}